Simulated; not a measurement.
{"formula": "Tl2TeCl6", "space_group": "Fm-3m", "property": "spin–orbit splittings at the band edges", "method": {"name": "r²SCAN with spin–orbit coupling", "program": "dft", "known_error": "In our tests on 11 semiconductors with no atom heavier than tellurium, r²SCAN's split-off energies were typically 5% under the measured ones (in Carrier and Wei, arXiv:cond-mat/0403409), while its gaps are usually too narrow, and its spin splittings have had only one test against measurement (Sakano et al., arXiv:1205.3005)."}, "notes": ["The bands, and so the gap, were made self-consistent with spin–orbit coupling, with no atom moved.", "The crystal has an inversion, which with time reversal keeps every level twofold, so no band's spins are split.", "The remaining notes are on the crystal's structure and ground state.", "Without spin–orbit coupling, the gap in r²SCAN+rVV10 of a halide of Tl or Pb is typically about 10% too narrow."], "structure": {"cell": {"a": 10.003}, "sites": [["Tl", "8c", 0.25, 0.25, 0.25], ["Te", "4a", 0, 0, 0], ["Cl", "24e", 0.2537, 0, 0]], "relaxed_in": "r²SCAN+rVV10", "starting_structure": "a measured one from the Crystallography Open Database"}, "values": {"r²SCAN_gap_without_the_coupling_eV": 2.61, "r²SCAN_gap_with_the_coupling_eV": 2.51, "valence_top_at": "X", "conduction_bottom_at": "L", "valence_spin_splitting_meV": 0, "valence_spin_splitting_coefficient_α_eV_Å": 0, "conduction_spin_splitting_meV": 0, "conduction_spin_splitting_coefficient_α_eV_Å": 0}, "ground_state": {"method": "r²SCAN+rVV10", "program": "dft", "energy_above_hull_meV_per_atom": 0, "magnetic_order": "none"}, "notes_on_the_results": {"notes": ["Without the coupling, neither edge is a threefold level that lies clear of the other bands, so no split-off energy is given."]}, "run_times": {"this_property": ["r²SCAN single point, 2 runs (9 atoms): 6 s (4×4×4 k-mesh) and 6 s (6×6×6 k-mesh) on 4 vCPUs (AMD EPYC).", "r²SCAN single point with band energies, 2 runs (9 atoms, 4×4×4 k-mesh): 6 s (bands at 6 k-points) and 8 s (bands at 20 k-points) on 4 vCPUs (AMD EPYC).", "r²SCAN+SOC single point with band energies (9 atoms, 4×4×4 k-mesh, with a search for the band edges over many further k-points): 7 s on 16 vCPUs (AMD EPYC).", "Together these used 3.6 vCPU-minutes."]}}